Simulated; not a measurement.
{"formula": "MgZn3O4", "space_group": "Cm", "property": "point defect", "of": {"defect": "Zn on Mg's site"}, "method": {"name": "r²SCAN supercell at one k-point, searched from several starting structures in PBEsol, corrected for its size, and set against HSE06's band edges", "program": "VASP 6.6.1, with our DFT code for the band edges and the permittivity, and pydefect 0.10.1 for the correction", "known_error": "This sort of defect wasn't checked systematically, but donors' levels deeper than 0.1 eV were 0.4 eV from measured ones on average, and anion vacancies' 0.6 eV; formation energies were 0.5 eV off for Schottky and Frenkel pairs, nearly all in halides, and a like calculation of neutral oxygen vacancies was 0.8 eV off."}, "notes": ["Charges from +2 to −2 were calculated, in a supercell of 72 atoms whose images lie 9.8 Å apart. There, at one mean-value k-point, away from Γ, VASP relaxed 15 defect structures with PBEsol, and then, with r²SCAN, the best at each charge that the defect held. A relaxation stops, often at its first step in the second functional, once it is predicted to gain under 4 meV more in the first or 8 meV in the second, and that gain is counted. One that runs out of steps may have up to 50 meV left. The size correction (after Kumagai and Oba) uses a static permittivity of 7.6 to 8.6 by axis.", "O₂ is taken as no richer than at 1000 K and 1 bar, and all else is at 0 K.", "An electron that might trap itself beside it wasn't sought. Only the nearest neighbours are listed, so longer bonds may be left out. HSE06 often makes so wide a gap too narrow, by a few tenths of an eV or, in the widest, by over 2 eV, so levels may lie further from one edge or both than is given, and one just inside the true gap may be missed. The edges' error also passes into the formation energies of charged states, and of those with a shallow or localised carrier.", "The remaining notes are on the crystal's structure and ground state.", "The gap of an oxide of Zn, Cd, In or tetravalent Sn in r²SCAN is often half the real one."], "caution": "Some of these results are doubtful; see the notes after them.", "structure": {"cell": {"a": 11.784, "b": 3.25, "c": 5.609, "beta": 118.43}, "sites": [["Mg", "2a", 0, 0, 0], ["Zn", "2a", 0.2474, 0, 0.9094], ["Zn", "2a", 0.4985, 0, 0.495], ["Zn", "2a", 0.7481, 0, 0.4147], ["O", "2a", 0.0565, 0, 0.7219], ["O", "2a", 0.3064, 0, 0.3042], ["O", "2a", 0.5571, 0, 0.2204], ["O", "2a", 0.8096, 0, 0.8084]], "relaxed_in": "r²SCAN", "starting_structure": "a calculated one from the Materials Project"}, "values": {"host_band_gap_eV": 3.08, "stable_charges": [0], "transition_levels": [], "formation_energy_with_fermi_level_at_valence_band_top_eV": {"0": -0.11}, "formation_energy_with_fermi_level_in_mid_gap_eV": -0.11, "growth_for_these_energies": {"favours_the_defect": "most", "chemical_potentials_from_elements_at_0_K_eV": {"Zn": 0.0, "Mg": -2.67}, "in_equilibrium_with": ["the phases into which the crystal would decompose, in its place", "solid ZnO from the Materials Project"]}}, "ground_state": {"method": "r²SCAN", "program": "our DFT code", "energy_above_hull_meV_per_atom": 25, "magnetic_order": "none"}, "notes_on_the_results": {"notes": ["Its formation energy is below zero at every Fermi level, so either the crystal takes up this defect in bulk, or a competing phase that would limit it isn't listed.", "Aligned by the mean electrostatic potential, HSE06's valence-band top lies 0.92 eV below r²SCAN's, and its conduction-band bottom 0.34 eV above r²SCAN's, whose gap is 1.81 eV with the supercell's settings. Unless it is said below, a deep level stays put while those edges move, so its depth changes by that edge's shift.", "The defect is neutral at every Fermi level, with no level in the gap.", "At a charge of 0, it has 4 O at 1.97 Å, where Mg had 4 O at 1.96 Å.", "These energies put the crystal 25 meV per atom above its competing phases of other formulas, which is within the functional's error, so it is taken as level with them, which narrows the chemical potentials' range or fixes them.", "With the Fermi level at the valence-band top, the formation energy is 2.39 eV at a charge of +2. By these runs that charge is never stable, and in a larger cell the defect may not keep it."]}, "run_times": {"this_property": ["Our DFT code, r²SCAN single point (8 atoms, 96 k-points): 5 s on 4 vCPUs (AMD EPYC 9R45).", "Our DFT code, HSE06 single point with band energies (8 atoms, 108 k-points, bands at 1 k-point): 26 s on 16 vCPUs (AMD EPYC).", "Our DFT code, r²SCAN single point with band energies (8 atoms, 225 k-points, bands at 4 k-points): 7 s on 4 vCPUs (Intel Xeon 6975P-C).", "Our DFT code, r²SCAN DFPT Γ-point phonons, permittivity and Born charges with their ground state (8 atoms, 160 k-points, further k-points of its own for the field's response): 1.8 min on 4 vCPUs (AMD EPYC 9R45).", "pydefect, finite-size charge corrections, 16 runs: 2 to 4 s each on 4 vCPUs (AMD EPYC), summing to 45 s.", "Its runs, timed or not, include those on the perfect crystal, and any on an element, but not those behind its hull of competing phases."]}}